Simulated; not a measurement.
{"formula": "CaMg2N2", "space_group": "P-3m1", "property": "point defect", "of": {"defect": "Ca vacancy"}, "method": {"name": "HSE06 supercell at one k-point, with the atoms held where r²SCAN left them after a search in PBEsol, and corrected for its size", "program": "VASP 6.6.1, with our DFT code for the band gap and the permittivities, and pydefect 0.10.1 for the correction", "known_error": "This sort of defect wasn't checked systematically, but donors' levels deeper than 0.1 eV were 0.3 eV from measured ones on average, and anion vacancies' 0.5 eV; it binds localised holes less deeply than our study in r²SCAN, by up to 2 eV in the widest gaps."}, "notes": ["Charges from +2 to −2 were calculated, in a supercell of 90 atoms whose images lie 10.6 Å apart. There, at one mean-value k-point, away from Γ, VASP relaxed eight defect structures with PBEsol, and then, with r²SCAN, the best at each charge that the defect held. A relaxation stops, often at its first step in the second functional, once it is predicted to gain under 4 meV more in the first or 8 meV in the second, and that gain is counted. One that runs out of steps may have up to 50 meV left. The size correction (after Kumagai and Oba) uses a static permittivity of 13 to 21 by axis.", "At a charge of 0 or above, the vacancy's holes can bond the anions around it in many ways. So further starting structures brought those anions together, or moved one towards the empty site. The most promising new structures, if any, were also relaxed in r²SCAN, and count where it finds them clearly lower. A still lower one isn't ruled out.", "The remaining notes are on the crystal's structure and ground state.", "The gap in r²SCAN is typically 20 to 30% too narrow, by our tests."], "caution": "Some of these results are doubtful; see the notes after them.", "structure": {"cell": {"a": 3.53, "c": 6.056}, "sites": [["Ca", "1a", 0, 0, 0], ["Mg", "2d", "1/3", "2/3", 0.3598], ["N", "2d", "1/3", "2/3", 0.7331]], "relaxed_in": "r²SCAN", "starting_structure": "a calculated one from the Materials Project"}, "values": {"host_band_gap_eV": 3.25, "stable_charges": [0, -1, -2], "further_charges_may_be_stable": true, "transition_levels": [{"charges": "0/-1", "above_valence_band_eV": null, "below_conduction_band_eV": null}, {"charges": "-1/-2", "above_valence_band_eV": 0.48, "below_conduction_band_eV": 2.78}]}, "ground_state": {"method": "r²SCAN", "program": "our DFT code", "energy_above_hull_meV_per_atom": 0, "magnetic_order": "none"}, "notes_on_the_results": {"notes": ["VASP then ran HSE06 on two of the defect's structures and on the perfect cell, with the atoms held. Those are the states that were stable in r²SCAN or might become so, and the hybrid hasn't tested any other charge. The valence-band top is the perfect cell's highest level, moved by r²SCAN's step from its k-point to the true top, and the gap of 3.3 eV is HSE06's by our DFT code.", "As the Fermi level rises through the gap, the defect's charge goes from 0 to −1, then −2. (0/−1) isn't settled: at a charge of 0, a further hole may well be held like the one before it, but this method can't show by how much. (−1/−2) lies 0.48 eV above the valence-band top and 2.78 eV below the conduction-band bottom. It isn't known whether the defect can turn positive.", "Counting from the valence-band top, the study from r²SCAN's energies, in the same gap, has (0/−1) not settled; (−1/−2) at 0.71 eV. That study's energy at a charge of −1 isn't plain r²SCAN's, whose self-interaction tends to spread a carrier. The trapped hole's energy is taken from its orbital, as calculated in the same structure without that carrier.", "At a charge of −2, its 6 nearest N (at first 2.60 Å away) move about 0.1 Å outwards, and its 6 nearest Mg (at first 2.98 Å away) move about 0.2 Å inwards. At a charge of −1, with one unpaired electron and 56% of the atoms' spin on one N, its 6 nearest N (at first 2.60 Å away) move about 0.1 Å outwards, and its 6 nearest Mg (at first 2.98 Å away) move about 0.15 Å inwards.", "At a charge of −1 a carrier has a wide orbital, which in so small a cell gains up to 0.11 eV too much by exchange with itself, so it may be bound that much less. With self-interaction taken out, the study in r²SCAN traps a hole 0.71 eV from the valence-band top, at a charge of −1. Methods can differ by half an eV or more on such a carrier, even on one structure.", "The study in r²SCAN has these doubts, which the hybrid hasn't tested. With the Fermi level at the valence-band top, Mg on Ca's site and a distant vacancy of Mg together cost 1.4 eV less, so there this vacancy may turn into such a pair.", "HSE06 often makes so wide a gap too narrow, by a few tenths of an eV or, in the widest, by over 2 eV, so levels may lie further from one edge or both than is given, and one just inside the true gap may be missed."]}, "run_times": {"this_property": ["Our DFT code, r²SCAN single point (5 atoms, 196 k-points): 4 s on 4 vCPUs (AMD EPYC).", "Our DFT code, HSE06 single point with band energies (5 atoms, 196 k-points, bands at 2 k-points): 14 s on 16 vCPUs (AMD EPYC).", "Our DFT code, r²SCAN single point with band energies (5 atoms, 320 k-points, bands at 4 k-points): 5 s on 4 vCPUs (AMD EPYC).", "Our DFT code, r²SCAN DFPT Γ-point phonons, permittivity and Born charges with their ground state (5 atoms, 288 k-points, further k-points of its own for the field's response): 13 s on 16 vCPUs (AMD EPYC).", "pydefect, finite-size charge corrections, 10 runs: 2 to 7 s each on 4 vCPUs (AMD EPYC), summing to 32 s.", "Its runs, timed or not, include those on the perfect crystal, and the semilocal search for the defect's structures."]}}